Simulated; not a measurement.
{"formula": "Cs2La4Cu4S9", "space_group": "C2/m", "property": "orbital make-up of the electronic states", "method": {"name": "r²SCAN+rVV10, with Löwdin's projections of the states", "program": "our DFT code", "known_error": "In our tests on 61 crystals, our DFT code and VASP agreed within 0.05 eV on a centre and 1 point on a share nine times in ten, but another choice of orbitals often changes a share by 10 to 60% of itself, and typically moves a centre by 0.1 eV, or by 0.3 for an early metal's d and 0.7 for a metal's p."}, "notes": ["Our DFT code projects the states on free atoms' orbitals, made orthogonal by Löwdin's method, and our own script averages over energy, so counts and shares are approximate.", "A shell's centre is the mean energy of the middle 80% of its filled states, over all its element's atoms, and its marks are the means around their 10% and 90% points. Its count includes its share of the bonds, so a formally empty shell has one too.", "Energies are from the valence-band top, and states are counted down to −12 eV, or −17 for Cs 5p, La 5d and S 3p. A shell may have gaps between its marks, so its centre is a mean and needn't be a level. Weight in a distant band can pull a mark far out, and the centre too.", "The shares of the highest filled and the lowest empty state are means over any states that are degenerate with them. Those within 0.3 eV can differ, since a flatter band nearby can outweigh that state.", "The rest of the states lies in shells that aren't named, such as most elements' outer s, or in no orbital, as between the atoms. Most metals' empty p shells aren't projected on, so their neighbours' counts and shares take in part of that weight.", "The empty d shell of Cs isn't projected on, so the other atoms' shares take in part of that weight.", "The d shell of La is wide enough to take in part of the neighbours' states, so its weight in the filled states can be too high.", "The f shell of La is empty in the free atom, so its count is mixed in from other states, and its weight in the filled states depends much on the projection.", "r²SCAN puts the empty f levels of La too low, so their share of the lowest empty states can be too high.", "These states are calculated without spin–orbit coupling, which would split Cs 5p.", "The remaining notes are on the crystal's structure and ground state.", "r²SCAN+rVV10 puts Cu's and Ag's filled d levels too high, so such a compound's gap is typically 0.6 to 1.1 eV too narrow, and can close."], "structure": {"cell": {"a": 14.321, "b": 4.096, "c": 16.899, "beta": 107.01}, "sites": [["Cs", "4i", 0.0297, 0, 0.7617], ["La", "4i", 0.2279, 0, 0.6018], ["La", "4i", 0.3475, 0, 0.9478], ["Cu", "4i", 0.2277, 0, 0.2082], ["Cu", "4i", 0.4287, 0, 0.5359], ["S", "2a", 0, 0, 0], ["S", "4i", 0.1385, 0, 0.4282], ["S", "4i", 0.2961, 0, 0.1], ["S", "4i", 0.3345, 0, 0.7758], ["S", "4i", 0.4048, 0, 0.3887]], "relaxed_in": "r²SCAN+rVV10", "starting_structure": "a calculated one from the Open Quantum Materials Database"}, "values": {"filled_shells": {"Cs 5p": {"electrons_per_atom": 6.0, "centre_eV": -8.41, "lower_mark_eV": -8.7, "upper_mark_eV": -7.9}, "La 5d": {"electrons_per_atom": 1.9, "centre_eV": null, "lower_mark_eV": null, "upper_mark_eV": -1.2}, "La 4f": {"electrons_per_atom": 0.2, "centre_eV": -1.89, "lower_mark_eV": -3.8, "upper_mark_eV": -0.4}, "Cu 3d": {"electrons_per_atom": 9.7, "centre_eV": -1.87, "lower_mark_eV": -3.5, "upper_mark_eV": -0.7}, "S 3p": {"electrons_per_atom": 4.8, "centre_eV": -2.95, "lower_mark_eV": -4.5, "upper_mark_eV": -0.9}}, "shares_within_0.3_eV_of_the_valence_band_top_percent": {"Cu 3d": 50, "S 3p": 41, "La 5d": 3, "La 4f": 3, "the rest": 3}, "shares_within_0.3_eV_of_the_conduction_band_bottom_percent": {"La 5d": 75, "S 3p": 9, "La 4f": 8, "Cu 3d": 1, "the rest": 7}, "shares_of_the_highest_filled_state_percent": {"S 3p": 47, "Cu 3d": 43, "La 4f": 6, "the rest": 3}, "shares_of_the_lowest_empty_state_percent": {"La 5d": 77, "S 3p": 9, "La 4f": 5, "Cu 3d": 1, "the rest": 8}}, "ground_state": {"method": "r²SCAN+rVV10", "program": "our DFT code", "energy_above_hull_meV_per_atom": 32, "magnetic_order": "none"}, "notes_on_the_results": {"notes": ["Part of La 5d lies far down, among the s bands, which pull its lower mark down to −12.2 eV, and can pull its centre too, which comes out at −3.99 eV, so neither is given as a value.", "The highest energy at which Cs 5p holds most of the states is −8.01 eV, and the next band begins 2.60 eV above that."]}, "run_times": {"this_property": ["Our DFT code, r²SCAN+rVV10 single point with density of states (19 atoms, 8×8×8 k-mesh, 14×14×14 k-mesh for the density of states): 10 min on 16 vCPUs (Intel Xeon)."]}}